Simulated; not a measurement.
{"formula": "ZnFeSnO4", "space_group": "Imma", "property": "band gap", "method": {"name": "HSE06, without phonons or spin–orbit coupling, but for the values that name the coupling", "program": "dft", "known_error": "In our tests on 44 magnetic insulators of 3d metals, HSE06 missed the measured gap, mostly an edge of absorption, by 0.7 eV on average, and was usually too wide."}, "notes": ["Those differ slightly, which adds to the error of any difference between the runs, and can by itself fail a check.", "Whether the gap is direct is judged in the zone of the magnetic cell, which is twice as large as the crystal's primitive cell and folds its bands.", "HSE06 can hold up moments and open a false gap in a compound that is really a metal, as many with one d electron or a mixed valence are.", "That is with the moments along c, and is only an estimate, since a magnet's band edges may be other states in the two methods.", "The remaining notes are on the crystal's structure and ground state.", "r²SCAN+U can choose the wrong magnetic order, or give one to a crystal that really has none."], "caution": "The crystal's structure or ground state is in some doubt; see the notes after the results.", "values": {"band_gap_eV": 0.94, "gap_type": "direct", "least_direct_gap_eV": 0.94, "band_gap_with_spin_orbit_eV": 0.94, "sizes_of_the_largest_moments_within_atomic_spheres_μB": {"Fe": 3.47}}, "structure": {"cell": {"a": 5.964, "b": 6.271, "c": 8.805}, "sites": [["Zn", "4e", 0, 0.25, 0.6419], ["Fe", "4c", 0.25, 0.25, 0.25], ["Sn", "4a", 0, 0, 0], ["O", "8h", 0, 0.0118, 0.232], ["O", "8i", 0.2343, 0.25, 0.0005]], "relaxed_in": "r²SCAN+U (U = 2.5 eV on Fe)", "starting_structure": "a calculated one from the Alexandria database"}, "ground_state": {"method": "r²SCAN+U", "program": "dft", "energy_above_hull_meV_per_atom": 1, "band_gap_eV": 0.46, "band_gap_with_spin_orbit_eV": 0.46, "magnetic_order": "antiferromagnetic"}, "notes_on_the_results": {"notes": ["Spin–orbit coupling doesn't change the gap in r²SCAN+U on this structure, and so is taken not to change HSE06's.", "The remaining notes are on the crystal's structure and ground state.", "The lowest calculated mixture of competing phases rests on the fitted energy of Fe, with which that metal's compounds are usually off by 0.1 eV for each of its atoms, and seldom by over 0.3. Alloys and other metal-rich compounds of Fe are left out in r²SCAN+U, and one of them might lower the mixture."]}, "run_times": {"this_property": ["HSE06 single point with band energies (28 atoms, 24 k-points, bands at 4 k-points, spin-polarised): 67 s on 16 vCPUs (AMD EPYC).", "PBEsol+U single point, 2 runs (28 atoms, 8 k-points, spin-polarised): 11 to 14 s each on 4 vCPUs (AMD EPYC).", "PBEsol+U search for the lowest filling of the orbitals (28 atoms, 8 k-points, spin-polarised, light settings): 48 s on 4 vCPUs (AMD EPYC).", "HSE06 single point with band energies (28 atoms, 24 k-points, bands at 4 k-points, spin-polarised): 7.2 min on 16 vCPUs (AMD EPYC).", "Together these used 2.3 vCPU-hours."]}}